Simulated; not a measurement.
{"formula": "YMn4Se8", "space_group": "R-3m", "property": "magnetic ground state among collinear orders", "method": {"name": "r²SCAN", "program": "dft", "known_error": "On metals of V to Ni other than oxides and halides in our tests, it told rightly whether a magnet has a net moment or is an antiferromagnet in 82 of 96, made strong magnets' net moments 14% too large on average, and gave moments to 13 of 22 that have no magnetic order. Its competing phases and elements may have used any of our builds. Put on one zero, their energies agreed within 0.13 meV per atom in nine of ten, but about one magnetic run in fifty ended in another state."}, "notes": ["The moments are spins alone, and a site's is that within a sphere whose radius is about 0.4 of its atom's shortest bond.", "A label such as Mn1 counts that element's sites, in the structure's order.", "The polarisation is averaged over about 0.1 eV.", "Without a U, r²SCAN can turn an insulating sulfide or selenide with moments into a metal, as r²SCAN did GaV₄S₈ in our tests, though most such metals had no gap in HSE06 either.", "r²SCAN can give a metal moments that are too large, or that the real one lacks, and can choose the wrong order."], "caution": "Some of these results are doubtful; see the notes after them.", "structure": {"cell": {"a": 7.434, "c": 19.845}, "sites": [["Y", "3a", 0, 0, 0], ["Mn", "3b", 0, 0, 0.5], ["Mn", "9d", 0.5, 0, 0.5], ["Se", "6c", 0, 0, 0.2348], ["Se", "18h", 0.1644, 0.8356, 0.0942]], "relaxed_in": "r²SCAN", "starting_structure": "a calculated one from the Alexandria database"}, "values": {"magnetic_order": "ferromagnetic", "kind_of_order_is_decided_in_this_method": true, "net_moment_μB_per_formula_unit": 15.0, "magnetisation_T": 0.55, "site_moments_μB": {"Y": 0.08, "Mn1": 4.3, "Mn2": 3.65, "Se1": -0.2, "Se2": -0.09}, "spin_polarisation_at_fermi_level_percent": 100, "whole_band_gap_of_the_insulating_spin_eV": 1.15, "list_of_orders": [{"order": "parallel spins", "energy_meV_per_magnetic_atom": 0}, {"order": "spins opposed in none of the Mn1–Mn2 pairs at 3.72 Å and half at 6.95 Å", "energy_meV_per_magnetic_atom": 8.4}, {"order": "spins opposed in all of the Mn1–Mn2 pairs at 3.72 Å and all at 6.95 Å", "energy_meV_per_magnetic_atom": 9.5}, {"order": "spins opposed in none of the Mn1–Mn2 pairs at 3.72 Å and all at 6.95 Å", "energy_meV_per_magnetic_atom": 18.2}]}, "ground_state": {"method": "r²SCAN", "program": "dft", "energy_above_hull_meV_per_atom": 62}, "notes_on_the_results": {"notes": ["By their coarse meshes of k-points, the list's energies can be several meV off.", "This is the lowest state found from ten collinear starts. The list's distances and energies, per Mn, are from rougher runs with fewer k-points, on the structure relaxed from parallel spins. With the two compared states relaxed and with the full k-points, the best other state of short period (spins opposed in all of the pairs at 3.72 Å and all at 6.95 Å) lies 9.1 meV per Mn higher. An order that turns over less often, as with two layers up and two down, or unevenly, as with one spin in four, lies closer to parallel spins, at +7.8 meV per Mn with the full k-points, but isn't counted as the best other state. The list leaves out further states, from +26 up.", "The Mn ions lie on a symmetry axis and, by a rough count from the net moment, may have their d level partly filled, and no run started from a Jahn–Teller distortion that alternates from ion to ion. So r²SCAN could have missed a gap that needs such a distortion, or an order of the orbitals or charges.", "It is a half-metal, with its gap in the minority spin."]}}